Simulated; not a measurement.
{"formula": "ScI3", "space_group": "R-3", "property": "lattice thermal conductivity", "of": {"temperature_K": 600}, "method": {"name": "the phonons' Boltzmann equation with three-phonon, four-phonon and isotope scattering, and wave-like tunnelling between branches, on forces from r²SCAN+rVV10", "program": "The DFT code, phono3py 4.13 and FourPhonon 1.3, with our own scripts for the force constants", "known_error": "In our test of r²SCAN+rVV10 near 300 K on 14 crystals of layers or chains, and none of molecules, it was typically a factor of 1.4 from the measured value, and mostly too high."}, "notes": ["The conductivity is a mean over directions, for the perfect lattice as it is at 0 K, whether or not that survives to this temperature.", "The force constants were fitted to the forces in 170 randomly displaced supercells, with Born charges found by perturbation theory with r²SCAN.", "Across weak bonds the value is the least sure: in three layered crystals, other random supercells moved it by 11 to 24%, and the ratio of the best direction to the worst by up to 37%.", "The strongest bonds set the cubic forces' share, which says little of a loosely held atom.", "The carriers' medians are weighted by the heat that each mode carries, and that of the free path needn't be the product of the other two. These medians follow whichever modes still carry the heat, so more scattering can raise them.", "The carriers' speed along a direction is only its part that way, and the figures that name no direction are of the mean.", "Branches are counted from the lowest at each wavevector.", "The phonons' mesh has 1,089 wavevectors, and a listed mode's share of the heat is that of all its equivalent wavevectors together. The modes nearest Γ also stand for the longer waves that the mesh misses, so their shares, and those of the lowest frequencies, depend on the mesh. The four-phonon rates are sampled at random, so the lifetime and share of a mode that is scattered mostly that way can be far off.", "Tunnelling between branches is in the conductivity, and is left out of the shares of the heat and of the medians.", "Wavevectors q are in the reciprocal axes of the conventional cell.", "The values leave out spin–orbit coupling.", "The remaining notes are on the crystal's structure and ground state.", "The gap of a halide in r²SCAN+rVV10 is typically 25 to 35% too narrow, by our tests.", "With spin–orbit coupling a gap in r²SCAN+rVV10 is usually too narrow, so it needn't be nearer the real one than the gap without."], "caution": "Some of these results are doubtful; see the notes after them.", "structure": {"cell": {"a": 7.173, "c": 20.402}, "sites": [["Sc", "6c", 0, 0, 0.1664], ["I", "18f", 0.0007, 0.3459, 0.4182]], "relaxed_in": "r²SCAN+rVV10", "starting_structure": "a calculated one from the Materials Cloud three-dimensional crystals database, as copied in the data set Massive Atomic Diversity"}, "values": {"conductivity_W_per_m_K": 0.63, "conductivity_by_axis_W_per_m_K": {"a": 0.81, "b": 0.81, "c": 0.27}, "isotopically_pure_conductivity_W_per_m_K": 0.63, "conductivity_in_100_nm_grains_W_per_m_K": 0.56, "conductivity_by_axis_within_one_100_nm_grain_W_per_m_K": {"a": 0.72, "b": 0.72, "c": 0.24}, "frequency_below_which_heat_is_carried_in_100_nm_grains_cm-1": {"50%": 32, "90%": 79}, "percent_of_heat_by_the_lowest_three_branches_in_100_nm_grains": 68, "lattice_thermal_diffusivity_mm2_per_s": 0.58, "isochoric_heat_capacity_MJ_per_m3_K": 1.08, "heat_carriers": {"median_free_path_nm": 7.5, "median_speed_km_per_s": 1.3, "median_lifetime_ps": 5.1, "percent_of_heat_capacity_that_carries_half_the_heat": 2.3}, "heat_carriers_along_the_best_direction": {"median_speed_km_per_s": 1.1, "median_lifetime_ps": 5.0, "percent_of_heat_capacity_that_carries_half_the_heat": 1.7}, "heat_carriers_along_the_worst_direction": {"median_speed_km_per_s": 1.0, "median_lifetime_ps": 7.4, "percent_of_heat_capacity_that_carries_half_the_heat": 0.51}, "frequency_below_which_heat_is_carried_cm-1": {"50%": 28, "90%": 75}, "percent_of_heat_by_frequency_cm-1": {"0 to 20": 30, "20 to 40": 38, "40 to 60": 12, "60 to 80": 11, "80 to 100": 2, "100 to 120": 0, "120 to 140": 0, "140 to 160": 0, "160 to 180": 0, "180 to 200": 1, "over 200": 5}, "percent_of_heat_by_branch": {"1": 19, "2": 25, "3": 27, "4": 1, "5": 3, "6": 1, "7 to 24": 23}, "modes_that_carry_the_most_heat": [{"branch": 3, "at": "q = (1/11, 0, 0)", "equivalent_wavevectors": 6, "frequency_cm-1": 14, "speed_km_per_s": 2.7, "lifetime_ps": 28, "percent_of_heat": 5.1}, {"branch": 2, "at": "q = (1/11, 0, 0)", "equivalent_wavevectors": 6, "frequency_cm-1": 8, "speed_km_per_s": 1.6, "lifetime_ps": 43, "percent_of_heat": 2.8}, {"branch": 3, "at": "q = (0, 1/11, 1/3)", "equivalent_wavevectors": 6, "frequency_cm-1": 16, "speed_km_per_s": 2.3, "lifetime_ps": 14, "percent_of_heat": 1.7}, {"branch": 3, "at": "q = (1/11, 0, 1/3)", "equivalent_wavevectors": 6, "frequency_cm-1": 16, "speed_km_per_s": 2.3, "lifetime_ps": 14, "percent_of_heat": 1.7}, {"branch": 1, "at": "q = (1/11, 0, 0)", "equivalent_wavevectors": 6, "frequency_cm-1": 6, "speed_km_per_s": 1.2, "lifetime_ps": 39, "percent_of_heat": 1.4}, {"branch": 3, "at": "q = (1/11, 1/11, 0)", "equivalent_wavevectors": 6, "frequency_cm-1": 23, "speed_km_per_s": 2.5, "lifetime_ps": 10, "percent_of_heat": 1.3}, {"branch": 1, "at": "q = (1/11, 0, 1/3)", "equivalent_wavevectors": 6, "frequency_cm-1": 10, "speed_km_per_s": 1.5, "lifetime_ps": 22, "percent_of_heat": 1.2}, {"branch": 1, "at": "q = (0, 1/11, 1/3)", "equivalent_wavevectors": 6, "frequency_cm-1": 10, "speed_km_per_s": 1.5, "lifetime_ps": 21, "percent_of_heat": 1.2}], "heat_capacity_weighted_anharmonic_linewidth_percent_of_frequency": 5.1, "cubic_forces_at_classical_thermal_displacements_percent_of_harmonic": 28, "four_phonon_percent_of_heat_carrying_phonons_scattering": 21, "tunnelling_percent_of_conductivity": 18}, "ground_state": {"method": "r²SCAN+rVV10", "program": "dft", "energy_above_hull_meV_per_atom": 0, "magnetic_order": "none"}, "notes_on_the_results": {"notes": ["The conductivity would be 25% higher without four-phonon scattering, and 2% lower in the relaxation-time approximation.", "Our own correction for the longest sound waves, which phono3py's mesh samples poorly, gives 7% of the conductivity.", "The grains' walls are taken to scatter every phonon. The conductivity in grains includes 0.11 W/(m K) of tunnelling, which was calculated again with the walls' scattering added to the modes' widths. The values by axis within one grain include tunnelling.", "Tunnelling isn't calculated again for the mean values without four-phonon scattering and with one isotope of each element, but is held at 0.11 W/(m K).", "By the fitted force constants, the lowest optical mode at Γ is 45 cm⁻¹, with 100% of its kinetic energy on I; and the lowest mode of the waves that double the cell, at q = (0, 0, 3/2), is 19 cm⁻¹, moving the atoms mostly perpendicular to c, with 89% of its kinetic energy on I and 11% on Sc. Under 40 cm⁻¹ the fit can be off by tens of cm⁻¹, and can hide a weak instability. A mode can be low because its atoms are heavy, so these shares needn't show which atom is held most loosely.", "At 600 K its phonons are strongly damped. Heat then also shifts their frequencies, which is left out, and can change the value by a third or more.", "A separate calculation of its harmonic spectrum, by frozen waves, found no imaginary mode at its own wavevectors."]}, "run_times": {"this_property": ["Drawing of randomly displaced supercells: 1 s on 4 vCPUs (AMD EPYC).", "r²SCAN+rVV10 single point, 128 runs: from 11 s (32 atoms, 2 k-points) to 28 s (40 atoms, 2 k-points) on 4 vCPUs (AMD EPYC), summing to 39 min.", "r²SCAN+rVV10 single point, 46 runs: from 7 s (24 atoms, 9 k-points) to 17 s (40 atoms, 2×2×2 k-mesh) on 16 vCPUs (AMD EPYC), summing to 8.0 min.", "r²SCAN DFPT permittivity and Born charges with their ground state (8 atoms, 4×4×4 k-mesh, further k-points of its own for the field's response): 17 s on 16 vCPUs (AMD EPYC).", "phono3py and FourPhonon, phonon Boltzmann transport with three-phonon scattering and randomly sampled four-phonon processes, after a fit of force constants to given forces (8 atoms, 1,089 three-phonon q-points): 2.8 min on 16 vCPUs (AMD EPYC).", "Together these used 5.5 vCPU-hours."]}}